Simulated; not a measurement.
{"formula": "Sr3SnS4", "space_group": "I4/mmm", "property": "effective masses", "method": {"name": "r²SCAN+rVV10 without spin–orbit coupling or phonons, as the bare bands' conductivity masses, averaged over each edge's carriers at 300 K", "program": "The DFT code and BoltzTraP2 26.3.1", "known_error": "In our tests against HSE06 with spin–orbit coupling, r²SCAN's mean masses were 8% off for the electrons of 12 semiconductors and 13% off for the holes of nine, which were mostly too light."}, "notes": ["A carrier's mass is the harmonic mean over directions.", "The distance to the next band is the least at one k-point, among the states within 0.1 eV of the edge.", "Spin–orbit coupling on its heavy atoms can change the masses markedly.", "Coordinates of k are in the reciprocal axes of the conventional cell.", "The remaining notes are on the crystal's structure and ground state.", "The gap in r²SCAN+rVV10 is typically 20 to 30% too narrow, by our tests.", "With spin–orbit coupling a gap in r²SCAN+rVV10 is usually too narrow, so it needn't be nearer the real one than the gap without."], "values": {"electron_mass_mₑ": 0.23, "electron_masses_by_direction_mₑ": {"in the ab plane": 0.16, "along c": 2.4}, "electron_density_of_states_mass_mₑ": 0.58, "effective_density_of_conduction_states_at_300_K_per_cm3": 1.1e+19, "conduction_bottom_at": "zone-boundary point k = (0.5, 0.5, 0)", "distance_to_the_next_conduction_band_eV": 0.04, "hole_mass_mₑ": 0.18, "hole_masses_by_direction_mₑ": {"in the ab plane": 0.12, "along c": 7.5}, "hole_density_of_states_mass_mₑ": 0.56, "effective_density_of_valence_states_at_300_K_per_cm3": 1.1e+19, "valence_top_at": "zone-boundary point k = (0.5, 0.5, 0.5)", "distance_to_the_next_valence_band_eV": 2.02}, "structure": {"cell": {"a": 5.963, "c": 11.948}, "sites": [["Sr", "2a", 0, 0, 0], ["Sr", "4d", 0, 0.5, 0.25], ["Sn", "2b", 0, 0, 0.5], ["S", "4c", 0, 0.5, 0], ["S", "4e", 0, 0, 0.2518]], "relaxed_in": "r²SCAN+rVV10", "starting_structure": "a calculated one from the Alexandria database"}, "ground_state": {"method": "r²SCAN+rVV10", "program": "dft", "energy_above_hull_meV_per_atom": 32, "magnetic_order": "none"}, "run_times": {"this_property": ["r²SCAN+rVV10 single point with band energies (8 atoms, 75 k-points, bands at 30 k-points): 9 s on 4 vCPUs (AMD EPYC).", "r²SCAN+rVV10 single point with band energies, 5 runs (8 atoms, 75 k-points): from 10 s (bands at 152 k-points) to 12 s (bands at 232 k-points) on 16 vCPUs (AMD EPYC), summing to 52 s.", "BoltzTraP2, band interpolation and Boltzmann transport (8 atoms, 3 bands, 641 irreducible k-points): 13 s on 4 vCPUs (AMD EPYC).", "Together these used 15 vCPU-minutes."]}}